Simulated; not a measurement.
{"formula": "Zr2Si", "space_group": "I4/mmm", "property": "electric field gradients and quadrupole couplings", "method": {"name": "r²SCAN", "program": "dft", "known_error": "In our tests on 74 crystals, 83 quadrupole couplings of various elements lay typically 10% from the measured ones, and within 25% four times in five, though small ones can be far off."}, "notes": ["The gradients are for atoms at rest. Vzz is the tensor's principal value of largest size. A coupling is the size of eQVzz/h, for the isotope's tabulated quadrupole moment Q (Stone, IAEA, INDC(NDS)-0833, 2021). A site's number counts its element's sites in the structure's order."], "caution": "Some of these results are doubtful; see the notes after them.", "values": {"sites": {"Zr1": {"Vzz_1e21_V_per_m2": -14.7, "asymmetry": 0.71, "Vzz_axis": "along c", "isotope": "91Zr", "quadrupole_coupling_size_MHz": 62.6, "highest_NQR_line_MHz": 17.4}, "Zr2": {"Vzz_1e21_V_per_m2": -5.55, "asymmetry": 0.0, "Vzz_axis": "along c (towards a neighbouring Si)", "isotope": "91Zr", "quadrupole_coupling_size_MHz": 23.6, "highest_NQR_line_MHz": 7.09}, "Si": {"Vzz_1e21_V_per_m2": -0.91, "asymmetry": 0.0}}}, "structure": {"cell": {"a": 3.911, "c": 15.296}, "sites": [["Zr", "4c", 0, 0.5, 0], ["Zr", "4e", 0, 0, 0.1803], ["Si", "4e", 0, 0, 0.3617]], "relaxed_in": "r²SCAN", "starting_structure": "a calculated one from the Alexandria database"}, "ground_state": {"method": "r²SCAN", "program": "dft", "energy_above_hull_meV_per_atom": 99, "magnetic_order": "none"}, "notes_on_the_results": {"notes": ["At Si, a coarser mesh of k-points may change the gradient by up to a quarter, or by 0.04 × 10²¹ V/m² where it is small.", "The remaining notes are on the crystal's structure and ground state.", "The crystal lies 99 meV per atom above another structure of this formula, a measured one (COD 2310931) in space group I4/mcm."]}, "run_times": {"this_property": ["r²SCAN single point with electric field gradients (6 atoms, 3,456 k-points): 9 s on 16 vCPUs (AMD EPYC).", "r²SCAN single point with electric field gradients (6 atoms, 1,728 k-points): 15 s on 4 vCPUs (AMD EPYC).", "Together these used 3.4 vCPU-minutes."]}}